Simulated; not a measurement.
{"formula": "Ta2C", "space_group": "Pnma", "property": "surface energy and work function", "of": {"face": "(0 0 1)", "termination": "half a plane of Ta, with C at 1.22 Å, C at 1.32 Å and 4 Ta at 2.50 Å beneath it as cut"}, "method": {"name": "r²SCAN on a slab", "program": "dft", "known_error": "In our r²SCAN tests, work functions were 0.2 eV too low on average and up to 0.7 (37 faces of 16 crystals), and five elements' mean surface energies within 21% of measurement; compounds' are untested."}, "notes": ["The surface stress is rough: in our test on one face of a metal, it went from 0.8 to 1.9 N/m with the mesh and the thickness.", "The cut leaves half of one plane on each side, and a face that ends in a whole plane can have very different values.", "The cut breaks 47.7 Ta–Ta (2.96 to 3.13 Å) and 6.0 Ta–C (2.24 Å) bonds per nm², for the two new faces together.", "The slab is bare and stoichiometric. A learned potential (PET-OMat) chose its cut and starting positions, from which r²SCAN relaxed it. A reconstruction may have been missed, and no other thickness was tried.", "The values leave out spin–orbit coupling."], "values": {"surface_energy_J_per_m2": 3.74, "work_function_eV": 3.92, "tensile_surface_stress_averaged_over_directions_N_per_m": 2.5, "outer_atoms_move_out_from_slab_middle_A": {"Ta": -0.13}}, "structure": {"cell": {"a": 10.912, "b": 3.072, "c": 4.934}, "sites": [["Ta", "4c", 0.0456, 0.25, 0.2501], ["Ta", "4c", 0.2043, 0.25, 0.7357], ["C", "4c", 0.3772, 0.25, 0.4908]], "relaxed_in": "r²SCAN", "starting_structure": "a calculated one from the Alexandria database", "slab": {"atoms": 36, "thickness_A": 14.8, "surface_cell": {"a": 3.07, "b": 10.91, "gamma": 90.0}}}, "ground_state": {"method": "r²SCAN", "program": "dft", "energy_above_hull_meV_per_atom": 10, "magnetic_order": "none"}, "notes_on_the_results": {"notes": ["The remaining notes are on the crystal's structure and ground state.", "The crystal lies 10 meV per atom above another structure of this formula, a measured one (COD 8101059) in space group P-3m1."]}, "run_times": {"this_property": ["The learned potential PET-OMat, first guess at the structure, which DFT may not use (12 atoms): 13 s on 4 vCPUs (AMD EPYC).", "The learned potential PET-OMat, screening and relaxations of candidate slabs, 4 runs (at most 112 atoms): from 23 s (1 face) to 2.3 min (14 faces) on 16 vCPUs (Intel Xeon), summing to 4.2 min.", "r²SCAN relaxation in a fixed cell, 4 runs (cell with vacuum): from 16 s (12 atoms, 96 k-points, 6 steps) to 1.9 min (36 atoms, 48 k-points, 7 steps) on 16 vCPUs (AMD EPYC), summing to 3.5 min.", "r²SCAN single point, 6 runs: from 12 s (12 atoms, 198 k-points, cell with vacuum) to 92 s (36 atoms, 90 k-points, cell with vacuum) on 16 vCPUs (AMD EPYC), summing to 3.7 min.", "r²SCAN single point (12 atoms, 198 k-points, cell with vacuum): 44 s on 4 vCPUs (AMD EPYC).", "Together these used 3.1 vCPU-hours.", "These runs were for 4 cuts of its faces together."]}}